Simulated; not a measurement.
{"formula": "CaScPu2O8", "space_group": "P2", "property": "magnetic ground state among collinear orders", "method": {"name": "r²SCAN+U (U = 1 eV on Pu)", "program": "dft", "known_error": "Our tests don't give its error for the magnetic order of a compound of Np or Pu, and it can choose the wrong order, or give one to a crystal that really has none."}, "notes": ["The moments are spins alone, and a site's is that within a sphere whose radius is about 0.4 of its atom's shortest bond.", "A label such as Pu1 counts that element's sites, in the structure's order.", "The values with spin–orbit coupling rest on a further run, with no atom moved and the spins started along c. All the others leave it out. A small change in an actinide's spin doesn't show that the coupling matters little.", "The moments on plutonium are the spins alone, without the orbital moment, which opposes the spin and is usually as large or larger. The real moments on plutonium, and their order, may be quite different, or they may vanish.", "With a U, an order of the f orbitals can distort a crystal far more than it really does."], "caution": "Some of these results are doubtful; see the notes after them.", "values": {"magnetic_order": "ferromagnetic", "kind_of_order_is_decided_in_this_method": false, "net_moment_μB_per_formula_unit": 5.0, "magnetisation_T": 0.35, "site_moments_μB": {"Pu1": 2.13, "Pu2": 2.7, "O4": -0.09, "O3": -0.08, "O2": -0.13, "O1": -0.13}, "with_spin_orbit": {"sizes_of_spin_moments_μB": {"Pu": {"from": 1.96, "to": 2.54}}, "net_spin_moment_μB_per_formula_unit": 4.78}, "without_it_on_the_same_k_points": {"sizes_of_spin_moments_μB": {"Pu": {"from": 2.13, "to": 2.7}}, "net_spin_moment_μB_per_formula_unit": 5.0}, "list_of_orders_from_another_structure_or_filling": [{"order": "spins opposed in none of the Pu–Pu pairs at 3.44 Å, none at 3.53 Å and half at 4.87 Å", "energy_meV_per_magnetic_atom": -2.6}, {"order": "parallel spins", "energy_meV_per_magnetic_atom": 0}, {"order": "spins opposed in none of the Pu–Pu pairs at 3.44 Å, none at 3.53 Å and all at 4.87 Å", "energy_meV_per_magnetic_atom": 2.0}, {"order": "spins opposed in all of the Pu–Pu pairs at 3.44 Å, none at 3.53 Å and half at 4.87 Å", "energy_meV_per_magnetic_atom": 28}]}, "structure": {"cell": {"a": 4.819, "b": 6.983, "c": 4.897, "beta": 92.3}, "sites": [["Ca", "1a", 0, 0, 0], ["Sc", "1a", 0, 0.5, 0], ["Pu", "1d", 0.5, 0.253, 0.5], ["Pu", "1d", 0.5, 0.7465, 0.5], ["O", "2e", 0.1977, 0.7313, 0.2106], ["O", "2e", 0.2032, 0.2667, 0.2136], ["O", "2e", 0.3101, 0.4925, 0.7032], ["O", "2e", 0.3282, 0.0089, 0.6845]], "relaxed_in": "r²SCAN+U (U = 1 eV on Pu)", "starting_structure": "a calculated one from the Alexandria database"}, "ground_state": {"method": "r²SCAN+U", "program": "dft", "energy_above_hull_meV_per_atom": 106}, "notes_on_the_results": {"notes": ["By their coarse meshes of k-points, the list's energies can be several meV off.", "The runs in the list of orders had another structure, spin state or filling of the orbitals than the ground state, so their energies don't measure the coupling of its spins.", "The crystal's structure is within 0.1 Å of space group Cmm2.", "The crystal's relaxation began in space group Cmmm with 12 atoms in the primitive cell, and didn't keep that symmetry.", "The magnetic order is undecided, since an order that lay near or below parallel spins in rougher runs has no final run on this structure. The values are for the lowest that has one.", "This is the lowest state found from 14 collinear starts. The list's distances and energies, per Pu, are from rougher runs with fewer k-points, on the structure to which parallel spins first relaxed. With the two compared states relaxed and with the full k-points, the best other state (spins opposed in all of the pairs at 3.44 Å, all at 3.53 Å and half at 4.87 Å) lies 36 meV per Pu higher. The list leaves out further states, from +31 up. In the list, the state at 0 is a metal.", "Parallel spins gain 44 meV per Pu by a distortion that changes the crystal's symmetry, to which an opposed order led. Much of that gain may come from another filling of the f orbitals, and not from the atoms' moves.", "Another order, which lay 2.6 meV per Pu below parallel spins in the rougher runs, has no final run on this state's structure. So their lead may be smaller.", "The electrons with a U may settle in several states, and this is the lowest that a search found in this cell. The orbitals with a U have less symmetry than the starting structure, and the atoms were free to follow. A run that starts from free atoms' orbitals, with high parallel spins, ends instead in a metal. That lies 11 meV per atom above the lowest state that a search of the orbitals finds, with both on a starting guess that a learned potential had relaxed and DFT hadn't."]}}